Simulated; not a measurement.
{"formula": "BaAu3Sn", "space_group": "I4mm", "property": "relaxed structure and formation energy", "method": {"name": "r²SCAN", "program": "dft", "known_error": "On alloys and other crystals with few anions or none in our tests, it missed measured formation enthalpies by 0.05 eV per atom and volumes by 1.5% on average. Its competing phases and elements may have used any of our builds. Put on one zero, their energies agreed within 0.13 meV per atom in nine of ten, but about one magnetic run in fifty ended in another state."}, "notes": ["A learned potential took the relaxation's first steps, and DFT finished it. No distortion of lower symmetry was looked for, except any that an order of spins or orbitals brings, so the crystal may be unstable against one.", "The values with spin–orbit coupling rest on a further run, with no atom moved. All the others leave it out.", "The hull is built from a list of measured and predicted phases of these elements, in the same method. Most of those were relaxed by a learned potential and then loosely by DFT, which in a few left the potential's cell as it was.", "In our tests the cohesive energies of 22 transition metals missed by 0.4 eV per atom on average, and a compound carries its elements' errors in proportion.", "The states at the Fermi level are averaged over about 0.1 eV.", "A label such as Au1 counts that element's sites, in the structure's order.", "The formation energy is relative to bcc Ba, fcc Au and grey Sn.", "Our list of phases has no other structure of this formula, so none was compared.", "r²SCAN puts grey tin, the reference for Sn, about 0.1 eV per atom too far below white tin, the metal (against the real difference in Mehl et al., arXiv:2010.07168). So a metal's formation energy can be about 0.1 eV too high for each Sn atom, as our fit to measured intermetallics also finds, with a wide scatter. That changes its energy above the hull only where elemental Sn is a competing phase."], "values": {"formation_energy_eV_per_atom": -0.581, "energy_above_hull_meV_per_atom": 15, "cohesive_energy_eV_per_atom": 3.69, "band_gap_eV": 0.0, "states_at_fermi_level_per_eV_per_atom": 0.48, "unenhanced_sommerfeld_coefficient_mJ_per_K2_per_mol_of_atoms": 1.12, "density_g_per_cm3": 10.98, "volume_Å3_per_atom": 25.61, "magnetic_order": "none", "formation_energy_with_spin_orbit_eV_per_atom": -0.576, "band_gap_with_spin_orbit_eV": 0.0, "states_at_fermi_level_with_spin_orbit_per_eV_per_atom": 0.44, "dimensions_of_bonding": 3, "is_polar": true, "nearest_neighbours_Å": {"Au–Sn": 2.69, "Ba–Au": 3.53}, "neighbours": {"Ba": "13 Au at 3.53 to 3.79 Å and 5 Sn (1 at 3.68 and 4 at 3.82 Å)", "Au1": "1 Sn at 2.69 Å, 4 Au at 2.83 Å and 5 Ba (4 at 3.78 and 1 at 3.79 Å)", "Au2": "2 Sn at 2.73 Å, 2 Au at 2.83 Å and 4 Ba (2 at 3.53 and 2 at 3.61 Å) [4 more Au at 3.55 Å]", "Sn": "5 Au (1 at 2.69 and 4 at 2.73 Å) and 5 Ba (1 at 3.68 and 4 at 3.82 Å)"}, "lowest_mixture_of_other_formulas": [{"formula": "BaAu2Sn2", "space_group": "P4/nmm", "share_of_atoms": 0.5, "formation_energy_eV_per_atom": -0.641}, {"formula": "BaAu5", "space_group": "P6/mmm", "share_of_atoms": 0.4, "formation_energy_eV_per_atom": -0.486, "structure_is_from": "the Materials Project"}, {"formula": "BaAu2", "space_group": "P6/mmm", "share_of_atoms": 0.1, "formation_energy_eV_per_atom": -0.816, "structure_is_from": "the Materials Project"}], "energy_above_that_mixture_meV_per_atom": 15}, "structure": {"cell": {"a": 5.021, "c": 10.157}, "sites": [["Ba", "2a", 0, 0, 0], ["Au", "2a", 0, 0, 0.3735], ["Au", "4b", 0, 0.5, 0.2446], ["Sn", "2a", 0, 0, 0.638]], "relaxed_in": "r²SCAN", "before_relaxation": {"source": "a guess, made by putting other elements into another crystal's structure, and relaxing or resizing it with learned potentials", "space_group": "I4mm", "cell": {"a": 5.033, "c": 10.124}, "sites": [["Ba", "2a", 0, 0, 0], ["Au", "2a", 0, 0, 0.3766], ["Au", "4b", 0, 0.5, 0.2429], ["Sn", "2a", 0, 0, 0.6385]]}}, "notes_on_the_results": {"notes": ["The relaxed crystal is itself among the listed phases, one built by analogy with a form of BaAu₃Ge.", "No lower state came from starting with parallel spins."]}, "run_times": {"relaxation_and_ground_state": ["The learned potential PET-MAD, first guess at the structure, which DFT may not use (5 atoms): 17 s on 4 vCPUs (AMD EPYC).", "r²SCAN single point, 5 runs (5 atoms): from 7 s (245 k-points, light settings) to 19 s (800 k-points) on 4 vCPUs (AMD EPYC), summing to 56 s.", "r²SCAN relaxation (5 atoms, 288 k-points, 5 steps): 16 s on 4 vCPUs (AMD EPYC).", "r²SCAN single point with band energies (5 atoms, 400 k-points, bands at 153 k-points): 25 s on 4 vCPUs (AMD EPYC).", "r²SCAN single point with density of states (5 atoms, 147 k-points, 1,176-point k-mesh for the density of states): 18 s on 4 vCPUs (AMD EPYC).", "r²SCAN+SOC single point with density of states (5 atoms, 147 k-points, 1,176-point k-mesh for the density of states): 15 s on 16 vCPUs (AMD EPYC).", "Together these used 13 vCPU-minutes."]}}